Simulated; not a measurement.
{"formula": "Sr2Au4AlGe3", "space_group": "P-4m2", "property": "Bader charges", "method": {"name": "r²SCAN, with Bader's analysis of the density", "program": "our DFT code", "known_error": "In our tests on over 100 crystals, our DFT code's and VASP's mean charges of an element differed by 0.01 e in the median, and by about 0.3 e at most, in perchlorates, where our DFT code's match a calculation with all the electrons."}, "notes": ["Sites are numbered by element in the order of the structure's list, and are given only where an element's atoms differ by 0.05 e or more.", "A Bader charge is not an oxidation state: in a salt it's usually smaller, and in an alloy it also counts how the atoms share the space.", "Our own script averages the atoms' charges, and gives any maximum of the density on a bond between two like atoms of a non-metal or metalloid to those atoms.", "Electrons between the atoms, as in an electride, count as an atom's unless the density has a maximum there.", "The values leave out spin–orbit coupling."], "structure": {"cell": {"a": 4.447, "c": 10.769}, "sites": [["Sr", "2g", 0, 0.5, 0.2429], ["Au", "1a", 0, 0, 0], ["Au", "1b", 0.5, 0.5, 0], ["Au", "2g", 0, 0.5, 0.6286], ["Al", "1c", 0.5, 0.5, 0.5], ["Ge", "1d", 0, 0, 0.5], ["Ge", "2g", 0, 0.5, 0.8674]], "relaxed_in": "r²SCAN", "starting_structure": "a calculated one from the Alexandria database"}, "values": {"mean_charges_e": {"Sr": 1.43, "Au": -1.16, "Al": 1.57, "Ge": 0.07}, "charges_of_unlike_sites_e": {"Au1": -0.68, "Au2": -0.68, "Au3": -1.64}, "mean_basin_volumes_Å3": {"Sr": 18.7, "Au": 27.0, "Al": 10.3, "Ge": 19.1}}, "ground_state": {"method": "r²SCAN", "program": "our DFT code", "energy_above_hull_meV_per_atom": 16, "magnetic_order": "none"}, "run_times": {"this_property": ["Our DFT code, r²SCAN single point with Bader charges (10 atoms, 384 k-points): 32 s on 4 vCPUs (AMD EPYC)."]}}